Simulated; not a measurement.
{"formula": "CrZrTaO6", "space_group": "P4_2nm", "property": "Bader charges", "method": {"name": "r²SCAN+U (U = 1 eV on Cr), with Bader's analysis of the density", "program": "our DFT code", "known_error": "In our tests on over 100 crystals, our DFT code's and VASP's mean charges of an element differed by 0.01 e in the median, and by about 0.3 e at most, in perchlorates, where our DFT code's match a calculation with all the electrons."}, "notes": ["A Bader charge is not an oxidation state: in a salt it's usually smaller, and in an alloy it also counts how the atoms share the space.", "Our own script averages the atoms' charges, and gives any maximum of the density on a bond between two like atoms of a non-metal or metalloid to those atoms.", "The values leave out spin–orbit coupling.", "The remaining notes are on the crystal's structure and ground state.", "In our tests on oxides, the gap in r²SCAN with a U missed measured ones by 0.5 eV on average, and was about as often too wide as too narrow.", "r²SCAN+U can choose the wrong magnetic order, or give one to a crystal that really has none."], "values": {"mean_charges_e": {"Cr": 1.93, "Zr": 2.71, "Ta": 3.05, "O": -1.28}, "mean_basin_volumes_Å3": {"Cr": 7.9, "Zr": 10.0, "Ta": 9.0, "O": 12.8}}, "structure": {"cell": {"a": 4.723, "c": 9.304}, "sites": [["Cr", "2a", 0, 0, 0], ["Zr", "2a", 0, 0, 0.3306], ["Ta", "2a", 0, 0, 0.6658], ["O", "4c", 0.1876, 0.1876, 0.833], ["O", "4c", 0.1988, 0.1988, 0.5095], ["O", "4c", 0.2008, 0.2008, 0.161]], "relaxed_in": "r²SCAN+U (U = 1 eV on Cr)", "starting_structure": "a calculated one from the Alexandria database"}, "ground_state": {"method": "r²SCAN+U", "program": "our DFT code", "energy_above_hull_meV_per_atom": 32, "magnetic_order": "antiferromagnetic"}, "run_times": {"this_property": ["Our DFT code, r²SCAN+U single point with Bader charges (36 atoms, 96 k-points, spin-polarised): 66 s on 16 vCPUs (AMD EPYC)."]}}